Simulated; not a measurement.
{"title": "Selective deposition: HfCp(NMe₂)₃ [(cyclopentadienyl)tris(dimethylamido)hafnium] on a layer of the inhibitor hexyne [3-hexyne] on bare Cu(111)", "layer": {"each_molecule_binds_by": "hexyne → C₆H₉* + ½ H₂", "molecules_in_the_full_cell": 4, "molecules_per_nm2": 2.7, "note": "The layer is taken as given here, whether or not it would form and last at a process's temperature."}, "notation": "A star marks what is bound to the surface, and an inhibitor's group is written as its formula in square brackets.", "series": [{"series": "Selective deposition: HfCp(NMe₂)₃ [(cyclopentadienyl)tris(dimethylamido)hafnium] on a layer of hexyne [3-hexyne] on each surface", "what_changes": "the surface"}, {"series": "Selective deposition: each precursor on a layer of hexyne [3-hexyne] on bare Cu(111)", "what_changes": "the precursor"}, {"series": "Selective deposition: HfCp(NMe₂)₃ [(cyclopentadienyl)tris(dimethylamido)hafnium] on a layer of each inhibitor on bare Cu(111)", "what_changes": "the inhibitor"}], "method": {"slab": "The slab was cut from the bulk crystal, with 4 atomic layers. The lowest 2 are held at the bulk's places. Its pattern was then repeated in a wider cell. Learned potentials proposed the layer's packing. For this record DFT relaxed all but the 54 held atoms of the slab's 168 (Cu₁₀₈C₂₄H₃₆), in a periodic cell of 13.08 by 13.08 Å at 120° (1.48 nm²) that is 30 Å high. Those atoms and that height are the full layer's.", "dft": "Plane-wave PAW DFT, with a cutoff of 510 eV (around which the plane waves fade out), a 2×2 mesh of k-points shifted from Γ by 0.5 and 0.5 of a step, Gaussian smearing of 0.2 eV and a dipole correction. Each gas is one molecule in a box, at the same cutoff. Structures were converged on r²SCAN+rVV10's own forces, to 0.05 eV/Å, or at worst 0.1, unless a doubt says otherwise, by our optimiser, in which a learned potential only chooses the next point. Each energy is then a single point with a search for lower electronic states, magnetic ones included. The values in optB88-vdW and rev-vdW-DF2 are such single points on r²SCAN+rVV10's structures, and not those methods' own minima or saddles.", "search": "The structures were proposed by the potential PET-MAD (PET-MAD-S 1.6, learned from r²SCAN without spin), with D3(BJ) added. For binding, the whole precursor was dropped on the layer from up to 28 starts, and the lowest were briefly annealed with the layer. A reaction's own start counts as bound too, unless the potential's way in to it has a hump that would hinder it. A lower start behind such a hump is noted, or listed as a reaction if it binds by over 1.8 eV. Each search's energies count from the lowest, in DFT, of a few forms of the layer alone, among them any lower one that it had itself made. These reactions were searched, unless a note says otherwise: the sort that is fastest on the clean face and up to two others, at the roomiest places that the layer leaves, and the likeliest of a few sorts of attack on the inhibitor. For each, the precursor was lowered into the layer from up to 28 starts, held with its bonds half made, and annealed. The lowest structures were climbed to saddles, or scanned along those bonds. Where the top was low, the precursor was also drawn back out by stages, to look for a higher point on its way in. DFT then converged the best path's top and its products, but didn't follow the path between them. A saddle has a negative curvature in DFT along the reacting bonds, and may have soft unstable motions besides. Where none was reached, the top is a structure that springs held, without the springs' energy, which can lie above or below the true saddle. Where the way in has a top too, the values are for the one whose free energy at 500 K is estimated to be higher, and each rate takes whichever is higher by its own method and temperature. A second learned potential also annealed some of the best structures, and its structure is used where DFT found that clearly lower. A lower pose or path, or another reaction altogether, may exist.", "states": "All of these are r²SCAN+rVV10's, unless a key names another method. An atom's number is its place in the cell, and a bonded neighbour is any atom within about 1.3 times the sum of the covalent radii, which at a saddle can be a mere contact. Energies count from the surface before the step, with any arriving gas far away. Atoms' moments are Hirshfeld's. The dipole is the whole cell's, and is positive where its positive end is on top. The room above a site is the mean distance to the inhibitors' nearest heavy atom from points 1.5, 3 and 4.5 Å above it, each counted up to 6 Å. Positions are those of the precursor and the atoms that hold it, with the vacuum along +z.", "rates": "Rates are by transition-state theory, from each named method's energies on r²SCAN+rVV10's structures, with a value for each temperature. The spread is the range of the methods' logarithms. rev-vdW-DF2 and optB88-vdW are close kin, so their agreement shows little. Gases are ideal, with their translation, rigid rotation, symmetry number and spin. Estimated vibrations come from a rule of ours, which turns a gas's rigid motions into soft vibrations and is fitted to calculated ones, so their prefactors are only typical ones. On 919 calculated states, most of them outside that fit, it misses the free energy's thermal part by 12% on average (about 13-fold in a rate at 280 °C), and by far more with bulky ligands, so it's shifted to match a like calculated state where there is one. For a bulky precursor that is bonded or reacting on an insulator's layer, that shift instead comes from fits of ours to how tightly its structure is held, made on about 4,000 calculated states. With each face left out in turn, they miss those states' thermal part by 5% on average (about threefold in a rate at 250 °C). They're less sure in the most crowded states, and at a top that is no saddle. On a conductor's layer the same fits are used, and are less sure, since they were made on insulators. They're corrected there by half of their mean miss on the clean face, for that precursor or else for others. Every site is taken to cover 0.2 nm², to match the calculated one, to ignore its neighbours and to trap each molecule that strikes it while it's empty. Desorption follows from that by detailed balance. “At once” marks a constant over kT/h, about 10¹³ s⁻¹, where this theory fails and no spread is given. A reaction's rate is how fast an unreacted site is converted for good, if that were its only reaction. A product can fall back until its by-product leaves, or until a further step uses it up, which is assumed to take a second. Only the time that a site spends unreacted is counted, so a rate can exceed that step's. An H atom that splits off an arriving molecule on a metal is assumed not to return. The rate includes the wait for a molecule, so it can't exceed the collisions, and methods that all reach that limit may still differ on the barrier. Tunnelling, other conformers and a weakly bound molecule's free gliding are left out, so the spread isn't the whole error. These are single steps on an ideal face, and not rates of growth."}, "known_errors": ["This method's transition states missed our check against measurements: r²SCAN+rVV10 put 18 of 19, mostly of small molecules on silicon and metals, lower against the gas than experiments do, and was off by 0.38 eV on average (76% of their mean size, or 3.7 decades in a rate at 250 °C), and rev-vdW-DF2 by 0.30 eV (59%). A second check judged r²SCAN+rVV10's mean errors by pass marks that we fixed beforehand. Its measurements are mostly of small molecules, and its desorptions mostly of weakly bound ones, near 200 K. The 55 free-energy barriers to desorption from metals were 22% off, mostly too high, which passes, but is no better than guessing one value for all (rev-vdW-DF2 was 30% off, mostly too low, and misses). Without Au and Ag r²SCAN+rVV10's error is 32%, which would miss. The 31 on bare oxides and graphite were 18% off, which passes (rev-vdW-DF2 was 29% off, and misses). The 20 prefactors of desorption were 1.5 decades off, mostly too high, which only just passes, but is no better than guessing one value for all. The 16 free-energy barriers to a first reaction on metals were 26% off, mostly too low, which misses (rev-vdW-DF2 was 26% off, mostly too low, and misses). The 14 free-energy barriers to a layer's decomposition on metals were 51% off, mostly too high, which misses, and is no better than guessing one value for all (rev-vdW-DF2 was 50% off, and misses). The worst was four times too high, in a perfect layer that left its fragments no free site, and 3 more layers gave no value. The 10 chances that a precursor reacts at a collision were 4.2 decades off, too high in 8, which misses, and is no better than guessing one value for all (rev-vdW-DF2 was 4.0 decades off, too high in 8, and misses). About half of those references are our estimates from the dose that saturates a face, whereas the calculation is for its best site. The 12 chances that H₂ or CH₄ reacts at a collision with a metal were 1.6 decades off, too high in 12, which passes (rev-vdW-DF2 was 1.0 decades off, too high in 10, and passes). The 43 full layers' densities were 27% off, which misses. On metals the outcome was right for 42 of 43 molecules that react on heating, and 18 of 27 that leave whole, which misses. Another 5 of its slowest cases hadn't ended. No rate was checked for a precursor of Mo, Ru or Hf, on a native oxide, or for any precursor on a layer.", "The layer is one packing in a small periodic cell, on an ideal slab, and a missing molecule repeats in every cell. A real layer has a range of gaps, and boundaries and dirt, and can spread aside to make room. A co-reactant can also change it, as by hydrolysing a silane's remaining ligands. So these numbers don't say whether a real film grows. No barrier in a layer has been checked against a measurement.", "Forty cases on layers were searched again, from another seed and with twice the effort. In r²SCAN+rVV10, 76 bound states moved by 0.06 eV on average (5% of the binding), and three were lower by 0.2 to 0.9 eV. 126 reactions' tops moved by 0.15 eV (13% of their mean distance from the gas's level): 12 were lower by 0.2 to 1.3 eV, and 14 higher by 0.2 to 1.0. So the fastest rate at 250 °C moved over a hundredfold on 17 of 75 faces. Both searches share their potentials and their rules for sites, and can miss the same path.", "Outside the rates, energies are electronic ones, extrapolated to no smearing, with no zero-point, thermal or entropy terms and no spin–orbit coupling. They hold for this slab and coverage, and the slab's size wasn't varied for this case.", "These are calculated steps on ideal slabs, and no forecast of whether or where a film grows, even where the methods agree. A rule that we built on such steps called 22 of 50 published cases of selective deposition rightly (44%), where always saying “no selectivity” gets 25."], "on_the_full_layer": {"the_layer_alone": {"room_above_the_roomiest_site_Å": 2.8, "work_function_eV": 3.19, "dipole_e_Å": 1.44}, "binding": {"doubts": ["Some of these results are doubtful; see the notes after them."], "value": {"quantity": "adsorption energy of the whole precursor, which is negative where it binds", "eV": {"r²SCAN+rVV10": -0.85, "optB88-vdW": -1.08, "rev-vdW-DF2": -0.72}, "agreement": "The slab's 3 methods with dispersion agree on the sign, and span 0.36 eV, or 42% of r²SCAN+rVV10's value."}, "held_by": "no bond or hydrogen bond, going by distances", "shortest_distances_Å": {"its H to an inhibitor's H": 2.08}, "height_of_its_Hf_above_the_undisturbed_layer's_highest_heavy_atom_Å": 2.5, "bader_charge_of_the_bound_molecule_e": 0.0, "notes_on_the_results": {"doubts": ["The search moved inhibitors by up to 2.4 Å across the face, and the energies include that. No barrier to those moves was calculated, so the layer may block more than this shows."]}}, "reactions": [{"sort": "scission of one of its C–H bonds", "equation": "HfCp(NMe₂)₃ → C₁₁H₂₂HfN₃* + H*, by C–H scission", "outcome": "DFT converged a saddle.", "doubts": ["Some of these results are doubtful; see the notes after them."], "values": [{"quantity": "energy of the saddle, from the layer and the gas apart", "eV": {"r²SCAN+rVV10": 0.87, "optB88-vdW": 0.74, "rev-vdW-DF2": 1.04}, "agreement": "The slab's 3 methods with dispersion agree on the sign, and span 0.30 eV, or 34% of r²SCAN+rVV10's value."}, {"quantity": "barrier, from the bound precursor to the saddle", "eV": {"r²SCAN+rVV10": 1.72, "optB88-vdW": 1.82, "rev-vdW-DF2": 1.76}, "agreement": "The slab's 3 methods with dispersion span 0.10 eV, or 6% of r²SCAN+rVV10's value."}, {"quantity": "that top less the same reaction's on the clean face, each from its own reactants apart, in its own cell and at its own best site, which needn't be the same one", "eV": {"r²SCAN+rVV10": 1.52, "optB88-vdW": 1.27, "rev-vdW-DF2": 1.38}, "agreement": "The slab's 3 methods with dispersion agree on the sign, and span 0.25 eV, or 16% of r²SCAN+rVV10's value."}, {"quantity": "reaction energy with all the products on the surface, from the layer and the gas apart", "eV": {"r²SCAN+rVV10": 0.6, "optB88-vdW": 0.51, "rev-vdW-DF2": 0.79}, "agreement": "The slab's 3 methods with dispersion agree on the sign, and span 0.28 eV, or 47% of r²SCAN+rVV10's value."}], "states": [{"state": "the reaction's top", "energy_eV": 0.87, "lengths_Å": {"C191–H195": 2.12, "H195–Cu95": 1.7, "C191–Cu95": 3.05}, "height_of_its_Hf_above_the_undisturbed_layer's_highest_heavy_atom_Å": 1.8, "bonded_neighbours_Å": {"Cu95": "H195 1.70, 9 Cu at 2.46 to 2.53", "C191": "H196 1.08, H197 1.09, N190 1.33", "H195": "Cu95 1.70, Cu108 1.80"}, "bader_charges_e": {"Cu95": 0.06, "C191": 0.53, "H195": -0.26}, "work_function_eV": 2.37, "dipole_e_Å": 2.11}, {"state": "the products on the surface", "energy_eV": 0.6, "lengths_Å": {"C191–H195": 3.29, "H195–Cu95": 1.75, "C191–Cu95": 3.67}, "height_of_its_Hf_above_the_undisturbed_layer's_highest_heavy_atom_Å": 2.3, "bonded_neighbours_Å": {"Cu95": "H195 1.75, 9 Cu at 2.46 to 2.56", "C191": "H196 1.08, H197 1.09, N190 1.32", "H195": "Cu90 1.72, Cu91 1.72, Cu95 1.75"}, "bader_charges_e": {"Cu95": 0.05, "C191": 0.52, "H195": -0.32}, "moments_muB": {"cell": 0.56, "Cu95": 0.0, "C191": 0.29, "H195": 0.0}, "work_function_eV": 2.32, "dipole_e_Å": 2.15}], "positions_Å": {"the reaction's top": "Cu95 -3.63 8.79 12.16; Cu108 -5.73 7.50 12.27; Hf169 -3.85 8.19 18.08; C170 -5.66 8.22 19.77; C171 -6.28 8.59 18.55; C172 -6.25 7.46 17.69; C173 -5.62 6.40 18.38; C174 -5.25 6.87 19.66; H175 -5.51 8.87 20.62; H176 -6.68 9.56 18.30; H177 -6.66 7.42 16.70; H178 -5.46 5.41 17.99; H179 -4.74 6.30 20.43; C180 -2.58 10.21 20.04; N181 -3.22 10.00 18.76; C182 -3.70 11.24 18.19; H183 -1.69 10.86 19.94; H184 -3.26 10.71 20.75; H185 -2.26 9.27 20.48; H186 -4.22 11.07 17.24; H187 -4.41 11.75 18.86; H188 -2.88 11.94 17.99; C189 -2.46 9.28 15.70; N190 -3.75 8.64 16.00; C191 -4.64 8.82 15.03; H192 -2.56 10.36 15.68; H193 -1.71 9.00 16.44; H194 -2.12 8.96 14.71; H195 -4.25 7.67 13.29; H196 -5.61 8.35 15.10; H197 -4.51 9.64 14.33; C198 -0.95 7.50 18.64; N199 -2.30 6.96 18.58; C200 -2.26 5.54 18.87; H201 -0.50 7.32 19.63; H202 -0.30 7.03 17.90; H203 -0.95 8.58 18.46; H204 -3.25 5.09 18.80; H205 -1.87 5.35 19.88; H206 -1.61 5.01 18.16"}, "notes_on_the_results": {"doubts": ["Its saddle wasn't followed down to the reactants and the products.", "Its product has a HfC₁₁H₂₂N₃ with no bond to the face or the layer. Whether that would stay wasn't calculated.", "The search moved inhibitors by up to 2.0 Å across the face, and the energies include that. No barrier to those moves was calculated, so the layer may block more than this shows."]}}, {"sort": "scission of its Hf–NMe₂ bond", "equation": "HfCp(NMe₂)₃ → Hf(C₅H₅)(NMe₂)₂* + NMe₂*"}], "not_searched": ["No attack on the inhibitor was searched, since none of the usual sorts suits it and this precursor.", "The clean face's reaction HfCp(NMe₂)₃ → Hf(NMe₂)₃* + C₅H₅* wasn't searched here."], "rates": {"celsius": [150, 250, 350], "gas_pressure_Pa": 10, "log10_collisions_with_a_site_per_second": [4.1, 4.1, 4.0], "the_whole_molecule": {"vibrations": "estimated", "entropy_of_adsorption_J_per_mol_K_at_250_C_and_1_bar": -215, "desorption": {"log10_prefactor_per_second_at_250_C": 19.1, "arrhenius_activation_energy_eV_at_250_C": {"r²SCAN+rVV10": 0.74, "optB88-vdW": 0.96}, "log10_rate_constant_per_second": {"r²SCAN+rVV10": [10.3, 12.0, "at once"], "rev-vdW-DF2": [11.8, "at once", "at once"], "optB88-vdW": [7.6, 9.8, 11.3], "spread": [4.2, null, null]}}, "log10_share_of_sites_taken_if_it_did_not_react": {"r²SCAN+rVV10": [-6.2, -7.9, -9.1], "rev-vdW-DF2": [-7.7, -9.2, -10.1], "optB88-vdW": [-3.5, -5.7, -7.3], "spread": [4.2, 3.5, 2.8]}}, "reactions": [{"equation": "HfCp(NMe₂)₃ → C₁₁H₂₂HfN₃* + H*, by C–H scission", "note": "By r²SCAN+rVV10 at 150 °C its H could return within a second, so its rate holds only if that H is carried off.", "vibrations": "estimated", "over_its_transition_state_from_the_bound_molecule": {"log10_prefactor_per_second_at_250_C": 12.1, "arrhenius_activation_energy_eV_at_250_C": {"r²SCAN+rVV10": 1.59, "rev-vdW-DF2": 1.63, "optB88-vdW": 1.68}, "log10_rate_constant_per_second": {"r²SCAN+rVV10": [-6.8, -3.2, -0.8], "rev-vdW-DF2": [-7.3, -3.6, -1.1], "optB88-vdW": [-7.9, -4.1, -1.5], "spread": [1.1, 0.9, 0.7]}}, "log10_reverse_rate_constant_per_second": {"r²SCAN+rVV10": [8.7, 9.4, 9.9], "rev-vdW-DF2": [9.0, 9.6, 10.0], "optB88-vdW": [9.2, 9.8, 10.2], "spread": [0.5, 0.4, 0.3]}, "log10_chance_that_a_colliding_molecule_reacts_before_it_leaves": {"r²SCAN+rVV10": [-17.1, -15.2, -13.9], "rev-vdW-DF2": [-19.1, -16.9, -15.3], "optB88-vdW": [-15.5, -13.9, -12.8], "spread": [3.6, 3.0, 2.5]}, "log10_rate_per_site_per_second_if_it_were_the_only_reaction": {"r²SCAN+rVV10": [-13.0, -11.1, -9.8], "rev-vdW-DF2": [-15.0, -12.8, -11.2], "optB88-vdW": [-11.4, -9.9, -8.8], "spread": [3.6, 2.9, 2.4]}}, {"equation": "HfCp(NMe₂)₃ → Hf(C₅H₅)(NMe₂)₂* + NMe₂*"}]}}, "on_the_layer_with_one_molecule_missing": {"the_layer_alone": {"room_above_the_roomiest_site_Å": 3.1, "work_function_eV": 3.39, "dipole_e_Å": 1.29}, "binding": {"value": {"quantity": "adsorption energy of the whole precursor, which is negative where it binds", "eV": {"r²SCAN+rVV10": -1.0, "optB88-vdW": -1.18, "rev-vdW-DF2": -0.84}, "agreement": "The slab's 3 methods with dispersion agree on the sign, and span 0.34 eV, or 34% of r²SCAN+rVV10's value."}, "held_by": "no bond or hydrogen bond, going by distances", "shortest_distances_Å": {"its H to the face's Cu": 2.81}, "height_of_its_Hf_above_the_undisturbed_layer's_highest_heavy_atom_Å": 2.1, "bader_charge_of_the_bound_molecule_e": -0.02}, "reactions": [{"sort": "scission of one of its C–H bonds", "equation": "HfCp(NMe₂)₃ → C₁₁H₂₂HfN₃* + H*, by C–H scission", "outcome": "DFT converged a saddle.", "doubts": ["Some of these results are doubtful; see the notes after them."], "values": [{"quantity": "energy of the saddle, from the layer and the gas apart", "eV": {"r²SCAN+rVV10": 0.08, "optB88-vdW": 0.01, "rev-vdW-DF2": 0.28}, "agreement": "The slab's 3 methods with dispersion agree on the sign, and span 0.27 eV, about a value near zero."}, {"quantity": "barrier, from the bound precursor to the saddle", "eV": {"r²SCAN+rVV10": 1.08, "optB88-vdW": 1.19, "rev-vdW-DF2": 1.12}, "agreement": "The slab's 3 methods with dispersion span 0.11 eV, or 10% of r²SCAN+rVV10's value."}, {"quantity": "that top less the same reaction's on the clean face, each from its own reactants apart, in its own cell and at its own best site, which needn't be the same one", "eV": {"r²SCAN+rVV10": 0.73, "optB88-vdW": 0.55, "rev-vdW-DF2": 0.62}, "agreement": "The slab's 3 methods with dispersion agree on the sign, and span 0.18 eV, or 25% of r²SCAN+rVV10's value."}, {"quantity": "reaction energy with all the products on the surface, from the layer and the gas apart", "eV": {"r²SCAN+rVV10": -0.35, "optB88-vdW": -0.19, "rev-vdW-DF2": 0.1}, "agreement": "The slab's 3 methods with dispersion disagree on the sign, and span 0.45 eV, or 129% of r²SCAN+rVV10's value."}], "states": [{"state": "the reaction's top", "energy_eV": 0.08, "lengths_Å": {"C176–H180": 1.93, "H180–Cu98": 1.7, "C176–Cu98": 2.85}, "height_of_its_Hf_above_the_undisturbed_layer's_highest_heavy_atom_Å": 1.9, "bonded_neighbours_Å": {"Cu98": "H180 1.70, 9 Cu at 2.45 to 2.55", "C176": "H181 1.09, H182 1.09, N175 1.33", "H180": "Cu98 1.70"}, "bader_charges_e": {"Cu98": 0.08, "C176": 0.52, "H180": -0.25}, "work_function_eV": 2.64, "dipole_e_Å": 1.9}, {"state": "the products on the surface", "energy_eV": -0.35, "lengths_Å": {"C176–H180": 2.92, "H180–Cu98": 1.74, "C176–Cu98": 2.23}, "height_of_its_Hf_above_the_undisturbed_layer's_highest_heavy_atom_Å": 1.2, "bonded_neighbours_Å": {"Cu98": "H180 1.74, C176 2.23, 9 Cu at 2.42 to 2.76", "C176": "H181 1.09, H182 1.11, N175 1.41, Cu98 2.23, Cu97 2.35", "H180": "Cu83 1.69, Cu94 1.73, Cu98 1.74"}, "bader_charges_e": {"Cu98": 0.21, "C176": 0.19, "H180": -0.32}, "work_function_eV": 3.14, "dipole_e_Å": 1.48}], "positions_Å": {"the reaction's top": "Cu98 9.45 1.26 12.17; Hf154 10.55 1.68 17.56; C155 8.41 1.95 18.81; C156 8.47 3.08 17.95; C157 9.55 3.88 18.36; C158 10.17 3.25 19.48; C159 9.45 2.06 19.76; H160 7.69 1.15 18.74; H161 7.82 3.27 17.12; H162 9.88 4.80 17.90; H163 11.03 3.60 20.02; H164 9.67 1.35 20.54; C165 12.69 -0.31 18.67; N166 11.31 -0.05 18.30; C167 10.44 -1.10 18.79; H168 12.80 -0.37 19.76; H169 13.34 0.49 18.31; H170 13.04 -1.26 18.25; H171 10.53 -1.24 19.88; H172 10.67 -2.06 18.31; H173 9.39 -0.88 18.57; C174 9.22 -0.25 15.44; N175 9.63 1.12 15.70; C176 9.11 2.04 14.89; H177 8.13 -0.34 15.38; H178 9.60 -0.92 16.21; H179 9.62 -0.58 14.47; H180 10.07 2.40 13.26; H181 9.33 3.09 15.09; H182 8.19 1.84 14.35; C183 12.92 3.91 17.55; N184 12.20 2.74 17.12; C185 12.94 2.01 16.08; H186 13.88 3.63 18.01; H187 12.35 4.47 18.29; H188 13.15 4.57 16.71; H189 13.91 1.67 16.45; H190 12.38 1.13 15.75; H191 13.10 2.63 15.19"}, "notes_on_the_results": {"doubts": ["Its saddle wasn't followed down to the reactants and the products.", "The search moved inhibitors by up to 2.3 Å across the face, and the energies include that. No barrier to those moves was calculated, so the layer may block more than this shows."]}}, {"sort": "scission of its Hf–NMe₂ bond", "equation": "HfCp(NMe₂)₃ → Hf(C₅H₅)(NMe₂)₂* + NMe₂*", "outcome": "DFT converged a saddle.", "doubts": ["Some of these results are doubtful; see the notes after them."], "values": [{"quantity": "energy of the saddle, from the layer and the gas apart", "eV": {"r²SCAN+rVV10": 0.76, "optB88-vdW": 0.97, "rev-vdW-DF2": 1.29}, "agreement": "The slab's 3 methods with dispersion agree on the sign, and span 0.53 eV, or 70% of r²SCAN+rVV10's value."}, {"quantity": "barrier, from the bound precursor to the saddle", "eV": {"r²SCAN+rVV10": 1.76, "optB88-vdW": 2.16, "rev-vdW-DF2": 2.14}, "agreement": "The slab's 3 methods with dispersion span 0.40 eV, or 23% of r²SCAN+rVV10's value."}, {"quantity": "that top less the same reaction's on the clean face, each from its own reactants apart, in its own cell and at its own best site, which needn't be the same one", "eV": {"r²SCAN+rVV10": 1.53, "optB88-vdW": 1.37, "rev-vdW-DF2": 1.49}, "agreement": "The slab's 3 methods with dispersion agree on the sign, and span 0.16 eV, or 10% of r²SCAN+rVV10's value."}, {"quantity": "reaction energy with all the products on the surface, from the layer and the gas apart", "eV": {"r²SCAN+rVV10": 0.46, "optB88-vdW": 0.74, "rev-vdW-DF2": 1.04}, "agreement": "The slab's 3 methods with dispersion agree on the sign, and span 0.58 eV, or 126% of r²SCAN+rVV10's value."}], "states": [{"state": "the reaction's top", "energy_eV": 0.76, "lengths_Å": {"Hf154–N175": 3.17, "Hf154–Cu83": 2.89, "N175–Cu86": 1.95}, "height_of_its_Hf_above_the_undisturbed_layer's_highest_heavy_atom_Å": -0.5, "bonded_neighbours_Å": {"Cu83": "9 Cu at 2.46 to 2.61, Hf154 2.89", "Cu86": "N175 1.95, 9 Cu at 2.49 to 2.76", "Hf154": "N166 2.03, N184 2.06, C158 2.48, C157 2.49, C156 2.52, C159 2.55, C155 2.55, Cu83 2.89", "N175": "C176 1.44, C174 1.44, Cu86 1.95"}, "bader_charges_e": {"Cu83": -0.33, "Cu86": 0.21, "Hf154": 2.23, "N175": -1.12}, "work_function_eV": 3.24, "dipole_e_Å": 1.4}, {"state": "the products on the surface", "energy_eV": 0.46, "lengths_Å": {"Hf154–N175": 4.12, "Hf154–Cu83": 2.86, "N175–Cu86": 2.03}, "height_of_its_Hf_above_the_undisturbed_layer's_highest_heavy_atom_Å": -0.6, "bonded_neighbours_Å": {"Cu83": "9 Cu at 2.45 to 2.62, Hf154 2.86", "Cu86": "N175 2.03, 9 Cu at 2.48 to 2.76", "Hf154": "N166 2.03, N184 2.04, C158 2.46, C157 2.50, C159 2.53, C156 2.54, C155 2.55, C165 2.86, Cu83 2.86", "N175": "C176 1.45, C174 1.45, Cu91 2.00, Cu86 2.03"}, "bader_charges_e": {"Cu83": -0.32, "Cu86": 0.18, "Hf154": 2.19, "N175": -1.11}, "work_function_eV": 3.09, "dipole_e_Å": 1.53}], "notes_on_the_results": {"doubts": ["Its saddle wasn't followed down to the reactants and the products.", "The search moved inhibitors by up to 3.6 Å across the face, and the energies include that. No barrier to those moves was calculated, so the layer may block more than this shows."]}}], "not_searched": ["No attack on the inhibitor was searched, since none of the usual sorts suits it and this precursor.", "The clean face's reaction HfCp(NMe₂)₃ → Hf(NMe₂)₃* + C₅H₅* wasn't searched here."], "rates": {"celsius": [150, 250, 350], "gas_pressure_Pa": 10, "log10_collisions_with_a_site_per_second": [4.1, 4.1, 4.0], "the_whole_molecule": {"vibrations": "estimated", "entropy_of_adsorption_J_per_mol_K_at_250_C_and_1_bar": -215, "desorption": {"log10_prefactor_per_second_at_250_C": 19.1, "arrhenius_activation_energy_eV_at_250_C": {"r²SCAN+rVV10": 0.88, "rev-vdW-DF2": 0.73, "optB88-vdW": 1.07}, "log10_rate_constant_per_second": {"r²SCAN+rVV10": [8.6, 10.6, 11.9], "rev-vdW-DF2": [10.4, 12.1, "at once"], "optB88-vdW": [6.4, 8.8, 10.5], "spread": [4.0, 3.3, null]}}, "log10_share_of_sites_taken_if_it_did_not_react": {"r²SCAN+rVV10": [-4.4, -6.5, -7.9], "rev-vdW-DF2": [-6.3, -8.0, -9.2], "optB88-vdW": [-2.2, -4.7, -6.4], "spread": [4.1, 3.3, 2.8]}}, "reactions": [{"equation": "HfCp(NMe₂)₃ → C₁₁H₂₂HfN₃* + H*, by C–H scission", "note": "By r²SCAN+rVV10 at 150 °C its H could return within a second, so its rate holds only if that H is carried off.", "vibrations": "estimated", "over_its_transition_state_from_the_bound_molecule": {"log10_prefactor_per_second_at_250_C": 12.5, "arrhenius_activation_energy_eV_at_250_C": {"r²SCAN+rVV10": 0.96, "rev-vdW-DF2": 1.0, "optB88-vdW": 1.07}, "log10_rate_constant_per_second": {"r²SCAN+rVV10": [1.1, 3.3, 4.7], "rev-vdW-DF2": [0.6, 2.8, 4.4], "optB88-vdW": [-0.2, 2.2, 3.8], "spread": [1.3, 1.1, 0.9]}}, "log10_reverse_rate_constant_per_second": {"r²SCAN+rVV10": [7.8, 8.9, 9.6], "rev-vdW-DF2": [10.8, 11.3, 11.7], "optB88-vdW": [10.7, 11.2, 11.6], "spread": [3.0, 2.4, 2.1]}, "log10_chance_that_a_colliding_molecule_reacts_before_it_leaves": {"r²SCAN+rVV10": [-7.5, -7.3, -7.2], "rev-vdW-DF2": [-9.8, -9.2, -8.8], "optB88-vdW": [-6.6, -6.6, -6.6], "spread": [3.2, 2.6, 2.2]}, "log10_rate_per_site_per_second_if_it_were_the_only_reaction": {"r²SCAN+rVV10": [-3.4, -3.3, -3.2], "rev-vdW-DF2": [-5.7, -5.2, -4.8], "optB88-vdW": [-2.5, -2.6, -2.6], "spread": [3.2, 2.6, 2.2]}}, {"equation": "HfCp(NMe₂)₃ → Hf(C₅H₅)(NMe₂)₂* + NMe₂*", "note": "By r²SCAN+rVV10 at 150 °C its product mostly falls back, so its rate rests on the assumed further step, and would be higher if that is quicker, as when its parts move apart on the metal or one of them desorbs.", "vibrations": "estimated", "over_its_transition_state_from_the_bound_molecule": {"log10_prefactor_per_second_at_250_C": 9.5, "log10_rate_constant_per_second": {"r²SCAN+rVV10": [-10.9, -7.0, -4.3], "rev-vdW-DF2": [-15.4, -10.6, -7.4], "optB88-vdW": [-15.6, -10.8, -7.6], "spread": [4.7, 3.8, 3.3]}}, "log10_rate_per_site_per_second_if_it_were_the_only_reaction": {"r²SCAN+rVV10": [-24.1, -23.1, -22.4], "rev-vdW-DF2": [-30.9, -28.6, -27.0], "optB88-vdW": [-27.4, -25.7, -24.6], "spread": [6.8, 5.5, 4.6]}}]}}, "run_times": ["annealing of the layer with the learned potential PET-MAD and D3(BJ), 2 runs (153 to 168 atoms): 772 to 886 s each on 16 vCPUs (AMD EPYC).", "search for the precursor's poses on the layer with the learned potential PET-MAD and D3(BJ), 2 runs (191 to 206 atoms): 879 to 1,065 s each on 16 vCPUs (Intel Xeon).", "search for the precursor's reaction in the layer with the learned potential PET-MAD and D3(BJ), 4 runs (191 to 206 atoms): 2,608 to 4,149 s each on 16 vCPUs (Intel Xeon).", "r²SCAN+rVV10 relaxation of a molecule in the DFT code, with the learned potential PET-MAD choosing the steps (38 atoms): 99 s on 16 vCPUs (AMD EPYC).", "r²SCAN+rVV10 single point of a molecule in the DFT code, with a search for lower electronic states (38 atoms): 65 s on 16 vCPUs (AMD EPYC).", "r²SCAN+rVV10 relaxation, with the learned potential PET-MAD choosing the steps, 19 runs (153 to 206 atoms): 79 to 3,514 s each on 16 vCPUs (AMD EPYC, Intel Xeon).", "anneals by molecular dynamics, and relaxations with a learned potential, and not DFT, 8 runs (191 to 206 atoms): 91 to 312 s each on one shared H100.", "r²SCAN+rVV10 single point, with a search for lower electronic states, 10 runs (153 to 206 atoms): 1,309 to 6,476 s each on 16 vCPUs (AMD EPYC, Intel Xeon).", "r²SCAN+rVV10 search for a saddle in the DFT code, with the learned potential PET-MAD choosing the steps, 6 runs (191 to 206 atoms): 403 to 1,885 s each on 16 vCPUs (AMD EPYC, Intel Xeon).", "a run of the DFT code that needed more memory, 4 runs (206 atoms): 884 to 986 s each on 16 vCPUs (AMD EPYC).", "r²SCAN+rVV10 single point, with a search for lower electronic states, 2 runs (206 atoms): 576 to 1,347 s each on 32 vCPUs (AMD EPYC, Intel Xeon).", "r²SCAN+rVV10 relaxation, with the learned potential PET-MAD choosing the steps (206 atoms): 625 s on 32 vCPUs (AMD EPYC).", "r²SCAN+rVV10 held relaxation, with the learned potential PET-MAD choosing the steps (206 atoms): 420 s on 16 vCPUs (AMD EPYC).", "rev-vdW-DF2 single point, with a search for lower electronic states, 9 runs (153 to 206 atoms): 843 to 1,727 s each on 16 vCPUs (AMD EPYC, Intel Xeon).", "optB88-vdW single point, with a search for lower electronic states, 8 runs (153 to 206 atoms): 687 to 1,958 s each on 16 vCPUs (AMD EPYC, Intel Xeon).", "rev-vdW-DF2 single point of a molecule in the DFT code, with a search for lower electronic states (38 atoms): 35 s on 16 vCPUs (AMD EPYC).", "optB88-vdW single point of a molecule in the DFT code, with a search for lower electronic states (38 atoms): 25 s on 16 vCPUs (AMD EPYC).", "rev-vdW-DF2 single point, with a search for lower electronic states, 2 runs (206 atoms): 454 to 685 s each on 32 vCPUs (AMD EPYC).", "optB88-vdW single point, with a search for lower electronic states, 3 runs (206 atoms): 382 to 563 s each on 32 vCPUs (AMD EPYC, Intel Xeon)."]}